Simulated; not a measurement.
{"material": "amorphous Ge₃₈Se₆₂", "nominal_atomic_percent": {"Ge": 38.0, "Se": 62.0}, "how_its_cells_were_made": "A learned potential (a NEP) cooled 6 melts of about 100 atoms (starting temperature 1200 K) at 0.7 K/ps, under 0.3 GPa, and another, PET-MAD, annealed them. VASP, in r²SCAN+rVV10 without spin, then relaxed each glass's atoms and volume at 0 K. The melts were cooled under a load, which was chosen to bring six trial glasses near their measured densities. So fast a quench leaves more disorder than a real glass has, and the composition may really crystallise or unmix.", "cells": 6, "density": {"method": "The volume that VASP's r²SCAN+rVV10 gave after the learned potential's quench.", "known_error": "It was about 4% under the measured density in 32 chalcogenide glasses and films.", "g_per_cm3": 4.41}, "thermal_conductivity": {"method": "Calculated by the harmonic theory of Allen and Feldman, in r²SCAN+rVV10 without spin, by our plane-wave PAW DFT code. That relaxed each cell's atoms again at its volume, to 0.003 eV/Å, and found its force constants by perturbation theory, at 300 eV and Γ. They were interpolated to 4×4×4 wavevectors, with the long-ranged forces of the Born charges. A mode's diffusivity sums its couplings to the others by the heat flux, and we gave that sum's delta function a Gaussian's standard deviation of 0.41 to 0.42 meV, which is four spacings of the lower half of the modes. The modes have Bose–Einstein statistics, and the structure is frozen at every temperature. Anharmonicity, the long free paths of sound waves, any electrons' heat and a film's interfaces are left out.", "known_error": "It usually reads low, and it failed its check on changes. For about 35 chalcogenide glasses and films at room temperature, it gave a median of about 0.75 of the measured value, and 0.6 to 1.15 for eight in ten. Most bulk selenides read about 0.7, as did Ge₂Sb₂Te₅, the best-measured film, while one laboratory's films and two Te-rich glasses mostly read high. It followed the changes among bulk Ge–Ga–Se glasses, but among like tellurides it did worse than assuming none. Other temperatures are unchecked, and many such glasses soften or crystallise below 600 K.", "numerical_tests": "In tests on about ten chalcogenide cells, another k-point moved the value at 300 K by up to 4%, and the recommended 500 eV by about 1% at most. Leaving out the Born charges' forces lowered it by 2 to 6%. VASP's force constants, with our own sum, gave 7% more in one cell. Twice the atoms moved GeSe₂'s by −1 ± 3%.", "at_300_k_w_per_m_k": 0.176, "its_standard_error_over_the_cells": 0.002, "by_cell_at_300_k_w_per_m_k": {"1": 0.17, "2": 0.18, "3": 0.181, "4": 0.171, "5": 0.174, "6": 0.178}, "thermal_diffusivity_at_300_k_mm2_per_s": 0.129, "by_temperature_w_per_m_k": {"100 K": 0.154, "150 K": 0.166, "200 K": 0.171, "250 K": 0.174, "300 K": 0.176, "400 K": 0.177, "500 K": 0.178, "600 K": 0.179}}, "minimum_thermal_conductivity": {"method": "Cahill and Pohl's formula, for comparison, with the speeds of sound from Voigt's averages of VASP's r²SCAN+rVV10 elastic constants. For those a learned potential proposed how the ions follow a strain.", "known_error": "It reads high. For about 35 chalcogenides, the value at 300 K was a median 1.3 times the measured one, and 1.1 to 2.1 for eight in ten. Such cells' Young's moduli average about 14% under the measured ones, so the speeds are probably a little low.", "longitudinal_and_transverse_speeds_km_per_s": [2.51, 1.39], "at_300_k_w_per_m_k": 0.31, "at_high_temperature_w_per_m_k": 0.31}, "thermodynamics": {"method": "Our harmonic sums over the same r²SCAN+rVV10 modes of our DFT code, at constant volume.", "known_error": "They weren't checked against measurements. They leave out anharmonicity, expansion, the glass transition and the configurational entropy.", "heat_capacity_j_per_g_k": {"100 K": 0.221, "150 K": 0.266, "200 K": 0.289, "250 K": 0.301, "300 K": 0.308, "400 K": 0.315, "500 K": 0.319, "600 K": 0.321}, "vibrational_entropy_at_300_k_j_per_k_and_mole_of_atoms": 39.6, "zero_point_energy_mev_per_atom": 27.9}, "vibrations": {"method": "Our sums over the same harmonic r²SCAN+rVV10 modes and Allen–Feldman diffusivities of our DFT code, with the cells pooled. A participation ratio is 1 where all atoms share a mode's energy equally.", "known_error": "They weren't checked against measurements. In four cells of various glasses, VASP's wavenumbers agreed within about 5 cm⁻¹ (root mean square). So small a cell describes the lowest band poorly, and overstates a localised mode's participation ratio.", "columns": ["per cent of the modes", "their mean diffusivity in mm²/s", "per cent of the conductivity at 300 K", "their mean participation ratio at Γ", "per cent of the infrared intensity at Γ, by the Born charges of every cell"], "by_wavenumber_per_cm": {"0 to 20": [1.7, 0.609, 8.2, 0.37, 0.1], "20 to 40": [6.9, 0.344, 19.4, 0.47, 0.8], "40 to 60": [9.6, 0.243, 18.9, 0.45, 1.2], "60 to 80": [11.3, 0.187, 17.2, 0.46, 2.6], "80 to 100": [11.1, 0.15, 13.4, 0.48, 3.7], "100 to 120": [7.9, 0.112, 7.1, 0.43, 3.4], "120 to 140": [5.1, 0.075, 3.0, 0.33, 3.4], "140 to 160": [3.7, 0.041, 1.2, 0.2, 4.1], "160 to 180": [3.2, 0.028, 0.7, 0.12, 6.9], "180 to 200": [6.6, 0.034, 1.7, 0.17, 8.1], "200 to 220": [6.3, 0.03, 1.4, 0.19, 8.1], "220 to 240": [4.3, 0.028, 0.9, 0.11, 12.7], "240 to 260": [4.8, 0.059, 2.0, 0.17, 17.2], "260 to 280": [5.5, 0.052, 2.0, 0.19, 11.7], "280 to 300": [5.8, 0.034, 1.4, 0.16, 7.3], "300 to 320": [5.2, 0.035, 1.3, 0.15, 7.2], "320 to 340": [1.0, 0.018, 0.1, 0.07, 1.4]}}, "dielectric_response": {"method": "Perturbation theory in r²SCAN+rVV10 by our DFT code, on one shifted k-point, with the ions' part from the harmonic modes at Γ. One soft mode can dominate that part in a cell, so these are medians over every cell.", "known_error": "These weren't checked against measurements, and defect levels in a quenched cell's gap can inflate them. In 99 chalcogenide cells the electronic constant was a median 6% above that of a method in VASP, and the static one 9%. In cells 2, 3 and 6, the program warned that the k-points may be too few for this response.", "electronic_dielectric_constant": 7.42, "static_dielectric_constant": 12.6, "mean_born_charges_e": {"Ge": 2.35, "Se": -1.44}}, "run_times": ["r²SCAN+rVV10 relaxation, perturbation theory with a field and Allen–Feldman sums in our DFT code, 6 runs (100 atoms): 849 to 1,292 s each on 16 vCPUs (AMD EPYC)."]}